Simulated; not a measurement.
{"formula": "MnInPaO6", "space_group": "P312", "property": "magnetic ordering temperature, exchange couplings and magnons", "method": {"name": "r²SCAN+U (U = 1.7 eV on Mn) fit to collinear orders' energies, with a classical Monte Carlo", "program": "The DFT code and UppASD 6.0.2", "known_error": "On oxides and fluorides with a U it was mostly too low, and came within a quarter of the measured ordering temperature for 7 of 9 in our first test but only 1 of 11 in a second, where it gave 0.1 to 2 times the measured one, and it was far too high for a ferromagnetic iodide."}, "notes": ["The couplings are from the energies of collinear orders, with the relaxed crystal held. 16 runs were made, in cells of up to 36 atoms. The k-meshes have 24 to 48 points.", "The magnons are from linear spin-wave theory without anisotropy.", "The Curie–Weiss temperature is much rougher than an ordering temperature, and can have the wrong sign where couplings compete.", "A coupling's neighbours are the number of such pairs that an atom of its first site has, on average.", "With the same couplings, quantum spins S would have mean-field and Curie–Weiss temperatures (S + 1)/S times as large as these classical ones.", "With a U the couplings and magnons may still be too strong. Classical spins order too low, which can hide that in the temperature.", "The values leave out spin–orbit coupling.", "The remaining notes are on the crystal's structure and ground state.", "Few compounds of Pa have been made, so a missing competing phase is likelier than usual.", "In our tests on oxides, the gap in r²SCAN with a U missed measured ones by 0.5 eV on average, and was about as often too wide as too narrow.", "With spin–orbit coupling a gap in r²SCAN+U is usually too narrow, so it needn't be nearer the real one than the gap without.", "r²SCAN+U can choose the wrong magnetic order, or give one to a crystal that really has none."], "caution": "Some of these results are doubtful; see the notes after them.", "values": {"neel_temperature_K": 3.1, "mean_field_temperature_K": 5.5, "curie_weiss_temperature_K": -12, "model_keeps_the_order": true, "magnon_bandwidth_meV": 1.5, "fastest_magnon_speed_km_per_s": 1.1, "slowest_magnon_speed_km_per_s": 0.32, "mean_spins_with_what_they_induce_μB": {"Mn": 3.0}, "chief_couplings": [{"pair": "Mn–Mn", "distance_Å": 4.74, "neighbours": 2, "spins": "opposed", "J_meV": -0.55}, {"pair": "Mn–Mn", "distance_Å": 5.19, "neighbours": 6, "spins": "parallel", "J_meV": -0.14}, {"pair": "Mn–Mn", "distance_Å": 7.03, "neighbours": 6, "spins": "opposed", "J_meV": -0.16}, {"pair": "Mn–Mn", "distance_Å": 7.03, "neighbours": 6, "spins": "opposed", "J_meV": -0.04}]}, "structure": {"cell": {"a": 5.189, "c": 4.745}, "sites": [["Mn", "1a", 0, 0, 0], ["In", "1c", "1/3", "2/3", 0], ["Pa", "1f", "2/3", "1/3", 0.5], ["O", "6l", 0.3067, 0.0069, 0.7691]], "relaxed_in": "r²SCAN+U (U = 1.7 eV on Mn)", "starting_structure": "a calculated one from the Alexandria database"}, "ground_state": {"method": "r²SCAN+U", "program": "dft", "energy_above_hull_meV_per_atom": 69, "magnetic_order": "antiferromagnetic"}, "notes_on_the_results": {"notes": ["They are fitted to E = −Σ J e·e over pairs of unit vectors, so a positive J favours parallel spins. There are 5 couplings, out to 9.0 Å, which take in those of longer bonds. Of the couplings, 1 is too small to tell from none, and taken as none. The fit misses the energies by 0.00 meV per spin, where those energies span 2.3 meV per spin.", "All of one atom's couplings add up to: Mn +1.43 meV. In such a sum each counts as positive where it favours this order. In the model, parallel spins lie 2.3 meV per spin above this order, with the structure held.", "In the model this order is stable against every small turn, so no spiral, canting or other order lies lower.", "Couplings that oppose this order cancel 38% of those that favour it. The Monte Carlo's figure is sensitive to errors in that share."]}, "run_times": {"this_property": ["r²SCAN+U single point, 6 runs (18 atoms, spin-polarised): from 30 s to 85 s (both of those: 48 k-points) on 4 vCPUs (Intel Xeon), summing to 5.7 min.", "r²SCAN+U single point, 10 runs (36 atoms, spin-polarised): from 16 s (24 k-points) to 94 s (30 k-points) on 16 vCPUs, summing to 10 min.", "UppASD, classical Heisenberg Monte Carlo temperature scan with the model's ground state and spin waves (2 spins and 20 couplings per cell, supercells of some thousands of spins): 23 s on 16 vCPUs (AMD EPYC).", "Together these used 3.2 vCPU-hours."]}}